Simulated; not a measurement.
{"material": "amorphous Zn₀.₉Sc₀.₁O₁.₀₅ on 4H-SiC", "family": "amorphous insulators on GaN and silicon carbide", "design": {"channel": "4H-SiC", "host": "Zn", "guest": "Sc", "share": 0.1, "nitrogen": 0}, "what": "one cell of amorphous Zn₀.₉Sc₀.₁O₁.₀₅", "formula": "Sc6Zn58O67", "method": "Quenched from the melt with the learned potential PET-MAD, which also gave the vibrations, and relaxed with its cell in r²SCAN (our DFT code). The gap with vibrations is from one snapshot, so its difference from the gap at rest is noisy. A gap is at Γ. It passes over one filled level for every 20 anions, and up to as many empty ones that are spread over fewer than ten atoms. The optical permittivity is from r²SCAN in VASP.", "check_against_measurements": {"summary": "Barriers for holes were compared with 18 photoemission values from three groups, mostly of simple oxides on GaN. A change of insulator within one group's values was 0.63 eV off, against 1.03 eV for predicting no change, but among the metal oxides alone it was hardly better than predicting no change. Barriers for electrons failed the same check (1.6 eV off, no better than no change), and oxynitrides, the interface's own dipole and the other properties are unchecked.", "properties": {"barrier for holes": {"bar": "missed, with an error in a change of 0.63 eV, where 0.5 was allowed and predicting no change gives 1.03", "least_change_taken_as_resolved": "0.65 eV"}}, "failed": {"barrier for electrons": "an error in a change of 1.63 eV, against a bar of 0.50 and 1.60 for predicting no change"}}, "known_limit": "Against 12 measured cases on GaN and SiC, ten of this method's conduction edges were within about 0.8 eV, as often high as low. MgO's was about 3 eV too low, and that of an oxide of Al and Ti 1.5 eV too high. So a change in the barrier for electrons between insulators was no better than predicting none.", "caveats": ["By our own rule, a cell is partly crystallised if its cations' strongest Bragg peak is over half a perfect crystal's. Glassy ones have 0.15 to 0.4 of it, and some lie between.", "The hybrid's gaps of these glasses can miss those of real films by about 2 eV either way. Silica's is 9.9 eV against a measured 8.9 (Afanas'ev and Stesmans, 2000), and MgO's barriers on GaN are 2.3 eV for holes and 0.1 for electrons, against a measured 1.2 and 2.8 (Supardan and colleagues, 2019)."], "quench_ps": 15.6, "partly_crystallised": false, "density_g_cm3": 5.387, "optical_permittivity_zz": 4.351, "gap_ev": {"r2scan": 1.549, "hse06": 2.757, "dielectric_dependent_pbe0": 3.283, "dielectric_dependent_pbe0_with_vibrations": 3.173}, "cations": {"Sc": {"anions_around": 5.833, "median_bond_angstrom": 2.094}, "Zn": {"anions_around": 4.034, "median_bond_angstrom": 1.99}}, "largest_force_left_ev_angstrom": 0.032, "structure_from_learned_potential": {"lattice_angstrom": [[11.671, 0.0, 0.0], [0.0, 11.671, 0.0], [0.0, 0.0, 11.671]], "sites_fractional": [["O", 0.1238, 0.9741, 0.4111], ["O", 0.0919, 0.4518, 0.3213], ["Sc", 0.8681, 0.6028, 0.8553], ["O", 0.3626, 0.4617, 0.8712], ["O", 0.8784, 0.8813, 0.3137], ["Zn", 0.097, 0.5684, 0.2043], ["O", 0.0046, 0.8711, 0.8202], ["Zn", 0.2369, 0.4362, 0.7751], ["O", 0.6205, 0.0188, 0.5116], ["Zn", 0.1019, 0.3305, 0.1762], ["O", 0.408, 0.2602, 0.9644], ["Zn", 0.4594, 0.7318, 0.3977], ["Zn", 0.7861, 0.1856, 0.1179], ["Zn", 0.9473, 0.9572, 0.4488], ["O", 0.6264, 0.8874, 0.9838], ["Sc", 0.3083, 0.298, 0.5781], ["O", 0.9831, 0.141, 0.7738], ["Zn", 0.1026, 0.5108, 0.9741], ["Zn", 0.695, 0.3606, 0.2911], ["O", 0.4319, 0.889, 0.8405], ["Zn", 0.407, 0.0176, 0.7406], ["Sc", 0.2873, 0.7105, 0.1254], ["Zn", 0.921, 0.9884, 0.1723], ["Zn", 0.6499, 0.1003, 0.66], ["O", 0.6957, 0.1223, 0.9918], ["O", 0.5133, 0.1369, 0.7678], ["Zn", 0.7265, 0.3597, 0.7677], ["O", 0.5122, 0.5093, 0.0509], ["O", 0.2033, 0.2552, 0.0608], ["Zn", 0.6666, 0.6731, 0.7487], ["Zn", 0.6976, 0.6054, 0.4111], ["O", 0.2093, 0.4736, 0.6136], ["O", 0.3217, 0.3671, 0.4157], ["O", 0.9255, 0.3781, 0.6323], ["O", 0.3475, 0.8757, 0.1415], ["O", 0.7843, 0.5354, 0.9953], ["Zn", 0.3054, 0.7768, 0.8714], ["O", 0.7518, 0.0127, 0.7702], ["Zn", 0.4528, 0.7737, 0.67], ["Zn", 0.0774, 0.7185, 0.7803], ["Zn", 0.2052, 0.8595, 0.6196], ["Zn", 0.6969, 0.8634, 0.5342], ["O", 0.4075, 0.6296, 0.2632], ["Zn", 0.7887, 0.5879, 0.1568], ["Zn", 0.4171, 0.2366, 0.3487], ["Zn", 0.8088, 0.5055, 0.5938], ["Zn", 0.842, 0.2695, 0.5354], ["O", 0.1878, 0.796, 0.9928], ["O", 0.3696, 0.9133, 0.6195], ["O", 0.9136, 0.1193, 0.4937], ["O", 0.9034, 0.8408, 0.0841], ["O", 0.6206, 0.8193, 0.6769], ["O", 0.4089, 0.6571, 0.54], ["Zn", 0.2481, 0.6302, 0.5762], ["Zn", 0.9632, 0.7165, 0.5396], ["Zn", 0.0832, 0.1363, 0.0447], ["O", 0.6452, 0.4928, 0.5264], ["Zn", 0.22, 0.9461, 0.0597], ["O", 0.0933, 0.0048, 0.154], ["O", 0.1472, 0.2325, 0.5399], ["Zn", 0.6461, 0.4209, 0.0139], ["O", 0.8106, 0.106, 0.2595], ["Zn", 0.2215, 0.0734, 0.5101], ["O", 0.1925, 0.0545, 0.9294], ["Zn", 0.87, 0.3875, 0.022], ["Zn", 0.1485, 0.329, 0.4077], ["Zn", 0.4692, 0.5893, 0.9055], ["O", 0.6843, 0.7258, 0.157], ["Zn", 0.2579, 0.2028, 0.9005], ["Zn", 0.0293, 0.1354, 0.6117], ["O", 0.6035, 0.9727, 0.257], ["O", 0.3739, 0.8754, 0.3855], ["Sc", 0.4553, 0.3213, 0.7984], ["O", 0.9217, 0.1149, 0.0332], ["O", 0.3997, 0.3442, 0.1988], ["O", 0.4645, 0.3711, 0.629], ["O", 0.7408, 0.3403, 0.1279], ["O", 0.2849, 0.2668, 0.7516], ["O", 0.0189, 0.6452, 0.9258], ["O", 0.785, 0.7525, 0.8484], ["O", 0.4663, 0.0579, 0.0575], ["Zn", 0.5553, 0.6142, 0.1763], ["O", 0.8436, 0.3436, 0.3802], ["Zn", 0.4293, 0.9673, 0.2516], ["Zn", 0.1711, 0.0739, 0.283], ["Zn", 0.7558, 0.792, 0.0183], ["Zn", 0.0487, 0.4885, 0.6512], ["O", 0.1448, 0.7352, 0.2401], ["O", 0.7061, 0.2568, 0.632], ["O", 0.5083, 0.6283, 0.7527], ["O", 0.5911, 0.2504, 0.3742], ["O", 0.1452, 0.0095, 0.649], ["Sc", 0.3607, 0.4149, 0.0483], ["Zn", 0.2018, 0.8257, 0.3724], ["O", 0.2336, 0.7281, 0.7308], ["Zn", 0.8586, 0.8792, 0.7384], ["O", 0.7524, 0.5264, 0.7473], ["O", 0.8642, 0.5982, 0.4682], ["Zn", 0.9838, 0.3073, 0.7837], ["O", 0.136, 0.7436, 0.5126], ["O", 0.6712, 0.5237, 0.2689], ["O", 0.336, 0.1093, 0.2677], ["Zn", 0.4509, 0.9897, 0.4929], ["Zn", 0.6664, 0.0933, 0.3609], ["O", 0.08, 0.4322, 0.8256], ["O", 0.9329, 0.6074, 0.2301], ["Zn", 0.9723, 0.7687, 0.2339], ["O", 0.9686, 0.6304, 0.6892], ["O", 0.2292, 0.537, 0.0902], ["Zn", 0.6236, 0.9056, 0.8215], ["O", 0.3739, 0.1432, 0.5094], ["Zn", 0.0234, 0.8069, 0.9818], ["Zn", 0.6257, 0.0108, 0.0985], ["Zn", 0.5419, 0.1531, 0.9372], ["Zn", 0.5031, 0.5358, 0.6089], ["Zn", 0.9306, 0.4892, 0.3575], ["Zn", 0.7107, 0.837, 0.2823], ["O", 0.4038, 0.7102, 0.9939], ["Zn", 0.0933, 0.0096, 0.8066], ["Zn", 0.3675, 0.4752, 0.303], ["Zn", 0.3634, 0.182, 0.1184], ["O", 0.8436, 0.3017, 0.8781], ["O", 0.0124, 0.4245, 0.0824], ["Zn", 0.9254, 0.1979, 0.3386], ["Sc", 0.836, 0.1255, 0.8824], ["O", 0.0814, 0.2159, 0.2917], ["O", 0.6031, 0.3487, 0.8731], ["O", 0.632, 0.7596, 0.414], ["Zn", 0.5947, 0.3293, 0.5241], ["O", 0.8679, 0.8572, 0.5695], ["Zn", 0.4581, 0.8814, 0.0095]]}, "structure_after_r2scan": {"lattice_angstrom": [[11.416, -0.027, 0.144], [-0.027, 11.688, -0.104], [0.144, -0.104, 11.863]], "sites_fractional": [["O", 0.1228, 0.9741, 0.4084], ["O", 0.0973, 0.4514, 0.3201], ["Sc", 0.8703, 0.6003, 0.8536], ["O", 0.356, 0.4595, 0.8761], ["O", 0.8753, 0.8831, 0.3143], ["Zn", 0.1021, 0.5715, 0.2107], ["O", 0.0057, 0.8746, 0.8219], ["Zn", 0.231, 0.4372, 0.7795], ["O", 0.6257, 0.0174, 0.511], ["Zn", 0.1018, 0.3337, 0.1788], ["O", 0.4104, 0.261, 0.963], ["Zn", 0.4588, 0.7302, 0.3974], ["Zn", 0.7853, 0.1875, 0.1166], ["Zn", 0.9459, 0.9562, 0.4479], ["O", 0.6306, 0.8908, 0.986], ["Sc", 0.3044, 0.2992, 0.5813], ["O", 0.9831, 0.1411, 0.771], ["Zn", 0.0962, 0.5157, 0.9784], ["Zn", 0.6937, 0.361, 0.2903], ["O", 0.438, 0.8931, 0.8443], ["Zn", 0.4076, 0.0166, 0.7446], ["Sc", 0.2877, 0.7116, 0.1227], ["Zn", 0.9176, 0.9877, 0.1727], ["Zn", 0.6543, 0.0988, 0.6589], ["O", 0.6903, 0.1266, 0.9929], ["O", 0.5129, 0.1397, 0.7689], ["Zn", 0.7288, 0.3604, 0.7629], ["O", 0.5095, 0.5094, 0.052], ["O", 0.2036, 0.2544, 0.0628], ["Zn", 0.6677, 0.6715, 0.751], ["Zn", 0.6989, 0.6053, 0.4115], ["O", 0.2115, 0.4729, 0.6189], ["O", 0.324, 0.3667, 0.4199], ["O", 0.9234, 0.3775, 0.6331], ["O", 0.348, 0.8745, 0.1451], ["O", 0.788, 0.534, 0.9944], ["Zn", 0.3109, 0.7751, 0.8696], ["O", 0.7506, 0.0125, 0.7701], ["Zn", 0.4564, 0.7707, 0.6671], ["Zn", 0.0805, 0.7225, 0.7814], ["Zn", 0.2099, 0.8597, 0.6181], ["Zn", 0.7, 0.861, 0.5341], ["O", 0.4034, 0.6289, 0.2649], ["Zn", 0.7909, 0.5843, 0.1542], ["Zn", 0.4161, 0.2342, 0.3523], ["Zn", 0.8077, 0.5059, 0.5909], ["Zn", 0.8428, 0.2718, 0.5324], ["O", 0.1914, 0.7991, 0.9925], ["O", 0.3767, 0.9128, 0.6234], ["O", 0.9096, 0.1191, 0.4905], ["O", 0.9025, 0.8399, 0.0876], ["O", 0.6266, 0.8153, 0.6775], ["O", 0.414, 0.6558, 0.5394], ["Zn", 0.2503, 0.6284, 0.5783], ["Zn", 0.9674, 0.7166, 0.5417], ["Zn", 0.0824, 0.1359, 0.0451], ["O", 0.6462, 0.4908, 0.524], ["Zn", 0.2263, 0.9496, 0.0569], ["O", 0.0933, 0.0066, 0.1512], ["O", 0.1429, 0.2321, 0.538], ["Zn", 0.6452, 0.4187, 0.012], ["O", 0.8105, 0.1075, 0.2546], ["Zn", 0.2204, 0.0735, 0.5063], ["O", 0.1953, 0.0547, 0.9271], ["Zn", 0.8699, 0.3836, 0.0166], ["Zn", 0.1495, 0.3271, 0.407], ["Zn", 0.4705, 0.5832, 0.905], ["O", 0.6836, 0.7225, 0.1559], ["Zn", 0.2584, 0.2048, 0.9014], ["Zn", 0.0232, 0.1312, 0.6099], ["O", 0.6026, 0.973, 0.2556], ["O", 0.3747, 0.8756, 0.3897], ["Sc", 0.4554, 0.3202, 0.7977], ["O", 0.9197, 0.1128, 0.0291], ["O", 0.3928, 0.345, 0.1983], ["O", 0.4629, 0.3702, 0.6309], ["O", 0.7367, 0.3413, 0.1263], ["O", 0.2782, 0.2683, 0.7534], ["O", 0.0206, 0.6503, 0.9244], ["O", 0.7851, 0.7502, 0.8508], ["O", 0.4594, 0.0575, 0.0579], ["Zn", 0.5545, 0.6104, 0.178], ["O", 0.8435, 0.3435, 0.3794], ["Zn", 0.4264, 0.9655, 0.2563], ["Zn", 0.1685, 0.072, 0.2811], ["Zn", 0.7548, 0.7881, 0.0182], ["Zn", 0.0462, 0.4894, 0.6527], ["O", 0.1449, 0.738, 0.2402], ["O", 0.704, 0.2563, 0.63], ["O", 0.5048, 0.6272, 0.753], ["O", 0.5914, 0.2485, 0.3742], ["O", 0.1442, 0.0086, 0.6443], ["Sc", 0.3572, 0.4141, 0.0491], ["Zn", 0.2029, 0.8248, 0.3727], ["O", 0.2399, 0.7319, 0.7291], ["Zn", 0.8598, 0.8779, 0.7384], ["O", 0.7552, 0.5274, 0.7442], ["O", 0.8678, 0.5988, 0.4696], ["Zn", 0.9843, 0.3057, 0.7819], ["O", 0.1425, 0.7427, 0.5125], ["O", 0.6712, 0.5236, 0.2705], ["O", 0.3363, 0.1098, 0.2697], ["Zn", 0.4533, 0.9901, 0.4957], ["Zn", 0.668, 0.0912, 0.3616], ["O", 0.0676, 0.4394, 0.8266], ["O", 0.9334, 0.6067, 0.232], ["Zn", 0.9701, 0.7695, 0.2327], ["O", 0.9727, 0.6352, 0.6889], ["O", 0.2262, 0.5398, 0.0892], ["Zn", 0.623, 0.9033, 0.8238], ["O", 0.3749, 0.1434, 0.51], ["Zn", 0.0243, 0.8126, 0.9808], ["Zn", 0.6228, 0.0149, 0.1002], ["Zn", 0.5352, 0.1456, 0.9361], ["Zn", 0.5029, 0.5339, 0.6112], ["Zn", 0.9302, 0.4894, 0.3558], ["Zn", 0.7073, 0.8355, 0.2796], ["O", 0.4072, 0.7104, 0.9902], ["Zn", 0.0974, 0.0135, 0.8032], ["Zn", 0.3662, 0.4737, 0.3055], ["Zn", 0.3612, 0.1839, 0.122], ["O", 0.8386, 0.2988, 0.8758], ["O", 0.011, 0.4192, 0.0819], ["Zn", 0.9248, 0.196, 0.3378], ["Sc", 0.8334, 0.1245, 0.8826], ["O", 0.0837, 0.2174, 0.2912], ["O", 0.5999, 0.3677, 0.8663], ["O", 0.634, 0.7596, 0.4134], ["Zn", 0.5936, 0.3267, 0.5234], ["O", 0.8724, 0.8579, 0.5706], ["Zn", 0.4605, 0.8782, 0.012]]}, "run_times": ["r²SCAN and HSE06 on the channel's crystal in our DFT code (8 atoms): 8 s on 16 vCPUs (Intel Xeon).", "melt, quench and vibrations of the glass with PET-MAD, 6 runs (131 atoms): 2,087 to 3,070 s each on 4 vCPUs (AMD EPYC).", "r²SCAN relaxation of the glass in our DFT code, 6 runs (131 atoms): 145 to 1,230 s each on 16 vCPUs (AMD EPYC, Intel Xeon).", "levels of the glass in our DFT code, once with HSE06 and twice with dielectric-dependent PBE0, 6 runs (131 atoms): 496 to 3,375 s each on 16 vCPUs (AMD EPYC, Intel Xeon).", "melt and quench of the insulator on the channel with PET-MAD, 10 runs (307 atoms): 758 to 4,069 s each on 16 vCPUs (AMD EPYC, Intel Xeon).", "r²SCAN relaxation of the stack in our DFT code, 10 runs (403 atoms): 287 to 671 s each on 16 vCPUs (AMD EPYC, Intel Xeon)."]}